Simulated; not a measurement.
{"formula": "LaFe5Ga7", "space_group": "Imm2", "property": "orbital make-up of the electronic states", "method": {"name": "r²SCAN, with Löwdin's projections of the states", "program": "our DFT code", "known_error": "In our tests on 61 crystals, our DFT code and VASP agreed within 0.05 eV on a centre and 1 point on a share nine times in ten, but another choice of orbitals often changes a share by 10 to 60% of itself, and typically moves a centre by 0.1 eV, or by 0.3 for an early metal's d and 0.7 for a metal's p."}, "notes": ["Our DFT code projects the states on free atoms' orbitals, made orthogonal by Löwdin's method, and our own script averages over energy, so counts and shares are approximate.", "A shell's centre is the mean energy of the middle 80% of its filled states, over all its element's atoms, and its marks are the means around their 10% and 90% points. Its count includes its share of the bonds, so a formally empty shell has one too.", "Energies are from the Fermi level, and states are counted down to −12 eV, or −17 for La 5d, Ga 4s and Ga 4p. A shell may have gaps between its marks, so its centre is a mean and needn't be a level. Weight in a distant band can pull a mark far out, and the centre too.", "Densities of states are of both spins, and are converged to about 5%, except beside narrow peaks and in dips. Those at the Fermi level are averaged over about 0.1 eV, so beside a steep edge they take in its tail.", "The rest of the states lies in shells that aren't named, such as most elements' outer s, or in no orbital, as between the atoms. Most metals' empty p shells aren't projected on, so their neighbours' counts and shares take in part of that weight.", "The d shell of La is wide enough to take in part of the neighbours' states, so its weight in the filled states and at the Fermi level can be too high.", "The f shell of La is empty in the free atom, so its count is mixed in from other states, and its weight in the filled states and at the Fermi level depends much on the projection.", "The remaining notes are on the crystal's structure and ground state.", "r²SCAN puts the magnetic metals Cr, Fe and Co too low in energy beside many of their compounds, so one that has been made can seem unstable, most of all where that element is among its competing phases.", "r²SCAN can give a metal moments that are too large, or that the real one lacks, and can choose the wrong order."], "structure": {"cell": {"a": 5.061, "b": 8.815, "c": 8.881}, "sites": [["La", "2a", 0, 0, 0], ["Fe", "2b", 0, 0.5, 0.2575], ["Fe", "8e", 0.25, 0.2487, 0.7521], ["Ga", "2a", 0, 0, 0.3424], ["Ga", "2a", 0, 0, 0.6653], ["Ga", "2b", 0, 0.5, 0.7382], ["Ga", "4d", 0, 0.2807, 0.4964], ["Ga", "4d", 0, 0.3464, 0.0093]], "relaxed_in": "r²SCAN", "starting_structure": "a calculated one from the Alexandria database"}, "values": {"filled_shells": {"La 5d": {"electrons_per_atom": 2.6, "centre_eV": -2.81, "lower_mark_eV": -7.2, "upper_mark_eV": -0.6}, "La 4f": {"electrons_per_atom": 0.2, "centre_eV": -1.87, "lower_mark_eV": -4.9, "upper_mark_eV": -0.3}, "Fe 3d": {"electrons_per_atom": 6.7, "centre_eV": -2.65, "lower_mark_eV": -4.4, "upper_mark_eV": -0.8}, "Ga 4s": {"electrons_per_atom": 1.1, "centre_eV": -6.73, "lower_mark_eV": -10.2, "upper_mark_eV": -2.5}, "Ga 4p": {"electrons_per_atom": 2.3, "centre_eV": -3.87, "lower_mark_eV": -8.9, "upper_mark_eV": -0.9}}, "states_at_the_fermi_level_per_eV_per_atom": 0.47, "mean_states_per_eV_per_atom_in_ranges_from_the_fermi_level": {"−1.5 to 0 eV": 0.66, "−0.3 to 0 eV": 0.36, "0 to 0.3 eV": 0.46, "0 to 1.5 eV": 0.52}, "shares_at_the_fermi_level_percent": {"Fe 3d": 62, "Ga 4p": 20, "La 5d": 7, "Ga 4s": 4, "La 4f": 1, "the rest": 5}, "states_at_the_fermi_level_per_eV_per_atom_of_its_element": {"La 5d": 0.42, "La 4f": 0.08, "Fe 3d": 0.76, "Ga 4s": 0.033, "Ga 4p": 0.18}}, "ground_state": {"method": "r²SCAN", "program": "our DFT code", "energy_above_hull_meV_per_atom": 53, "magnetic_order": "ferromagnetic"}, "notes_on_the_results": {"notes": ["Within 1.5 eV of the Fermi level the density of states, per eV and atom and averaged over about 0.1 eV, is highest (0.89) at −1.45 eV. Within 1.5 eV of the Fermi level it is lowest (0.31) at −0.20 eV."]}, "run_times": {"this_property": ["Our DFT code, r²SCAN single point with density of states (13 atoms, 8×8×8 k-mesh, 15×15×15 k-mesh for the density of states, spin-polarised): 4.0 min on 16 vCPUs (AMD EPYC)."]}}